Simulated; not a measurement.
{"formula": "Y5ZrZn6", "space_group": "Cmmm", "property": "orbital make-up of the electronic states", "method": {"name": "r²SCAN, with Löwdin's projections of the states", "program": "our DFT code", "known_error": "In our tests on 61 crystals, our DFT code and VASP agreed within 0.05 eV on a centre and 1 point on a share nine times in ten, but another choice of orbitals often changes a share by 10 to 60% of itself, and typically moves a centre by 0.1 eV, or by 0.3 for an early metal's d and 0.7 for a metal's p."}, "notes": ["Our DFT code projects the states on free atoms' orbitals, made orthogonal by Löwdin's method, and our own script averages over energy, so counts and shares are approximate.", "A shell's centre is the mean energy of the middle 80% of its filled states, over all its element's atoms, and its marks are the means around their 10% and 90% points. Its count includes its share of the bonds, so a formally empty shell has one too.", "In our tests against measurement (in arXiv:1505.05245 and arXiv:2007.11150), r²SCAN put the d states of Zn and Cd 1.6 to 3.2 eV too high.", "Energies are from the Fermi level, and states are counted down to −17 eV. A shell may have gaps between its marks, so its centre is a mean and needn't be a level. Weight in a distant band can pull a mark far out, and the centre too.", "Densities of states are of both spins, and are converged to about 5%, except beside narrow peaks and in dips. Those at the Fermi level are averaged over about 0.1 eV, so beside a steep edge they take in its tail.", "The rest of the states lies in shells that aren't named, such as most elements' outer s, or in no orbital, as between the atoms. Most metals' empty p shells aren't projected on, so their neighbours' counts and shares take in part of that weight.", "The d shell of Y is wide enough to take in part of the neighbours' states, so its weight in the filled states and at the Fermi level can be too high.", "The remaining notes are on the crystal's structure and ground state.", "r²SCAN can give a metal moments that are too large, or that the real one lacks, and can choose the wrong order."], "values": {"filled_shells": {"Y 4d": {"electrons_per_atom": 2.5, "centre_eV": -1.75, "lower_mark_eV": -4.7, "upper_mark_eV": -0.2}, "Zr 4d": {"electrons_per_atom": 3.4, "centre_eV": -1.45, "lower_mark_eV": -4.4, "upper_mark_eV": -0.3}, "Zn 3d": {"electrons_per_atom": 9.9, "centre_eV": -7.19, "lower_mark_eV": -7.3, "upper_mark_eV": -7.1}}, "states_at_the_fermi_level_per_eV_per_atom": 0.7, "mean_states_per_eV_per_atom_in_ranges_from_the_fermi_level": {"−1.5 to 0 eV": 0.72, "−0.3 to 0 eV": 0.79, "0 to 0.3 eV": 0.7, "0 to 1.5 eV": 0.66}, "shares_at_the_fermi_level_percent": {"Y 4d": 63, "Zr 4d": 12, "Zn 3d": 1, "the rest": 24}, "states_at_the_fermi_level_per_eV_per_atom_of_its_element": {"Y 4d": 1.06, "Zr 4d": 1.05, "Zn 3d": 0.016}}, "structure": {"cell": {"a": 4.975, "b": 14.977, "c": 7.035}, "sites": [["Y", "2a", 0, 0, 0], ["Y", "4i", 0, 0.3303, 0], ["Y", "4j", 0, 0.3346, 0.5], ["Zr", "2d", 0, 0, 0.5], ["Zn", "4l", 0, 0.5, 0.2591], ["Zn", "8n", 0, 0.1605, 0.2596]], "relaxed_in": "r²SCAN", "starting_structure": "a calculated one from the Alexandria database"}, "ground_state": {"method": "r²SCAN", "program": "our DFT code", "energy_above_hull_meV_per_atom": 25, "magnetic_order": "antiferromagnetic"}, "notes_on_the_results": {"notes": ["Within 1.5 eV of the Fermi level the density of states, per eV and atom and averaged over about 0.1 eV, is highest (1.16) at the upper end of that range. Within 1.5 eV of the Fermi level it is lowest (0.25) at +0.75 eV."]}, "run_times": {"this_property": ["Our DFT code, r²SCAN single point with density of states (24 atoms, 100 k-points, 630-point k-mesh for the density of states, spin-polarised): 9.4 min on 16 vCPUs (AMD EPYC)."]}}